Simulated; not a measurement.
{"formula": "Cs2Li3GaO4", "space_group": "Ibam", "property": "quasiparticle band gap", "method": {"name": "G₀W₀ from r²SCAN, without phonons or spin–orbit coupling, but for the values that name the coupling", "program": "dft", "known_error": "In our tests on 25 oxides such as SnO₂, CaO and LaAlO₃, G₀W₀ from r²SCAN missed 12 measured band gaps by 0.4 eV on average, either way, and lay 0.3 above 13 edges of absorption."}, "notes": ["For the gap with spin–orbit coupling, each band edge is moved as the coupling moves it in r²SCAN.", "Excitons absorb light below this gap: by some tens of meV in a covalent semiconductor, by up to several tenths of an eV in an oxide, and by 1 to 4 eV where molecular ions or separate groups, such as NO₂⁻ or VO₄³⁻, hold them.", "The DFT code gives the quasiparticle levels, and our own scripts extrapolate them in plane waves and k-points and interpolate them onto a denser mesh of k-points.", "Coordinates of k are in the reciprocal axes of the conventional cell."], "caution": "Some of these results are doubtful; see the notes after them.", "structure": {"cell": {"a": 5.021, "b": 9.987, "c": 11.854}, "sites": [["Cs", "8j", 0.2394, 0.1276, 0], ["Li", "4a", 0, 0, 0.25], ["Li", "8g", 0, 0.2404, 0.25], ["Ga", "4b", 0.5, 0, 0.25], ["O", "16k", 0.2329, 0.3822, 0.1765]], "relaxed_in": "r²SCAN", "starting_structure": "a calculated one from the Materials Project"}, "values": {"band_gap_eV": 6.63, "gap_type": "direct, or nearly so", "valence_top_at": "Γ", "conduction_bottom_at": "Γ", "least_direct_gap_eV": 6.63, "numerical_error_eV": 0.08, "quasiparticle_weight_at_valence_top": 0.78, "quasiparticle_weight_at_conduction_bottom": 0.84, "gap_between_the_same_states_in_r²SCAN_eV": 4.67, "gap_between_the_same_states_with_bare_exchange_eV": 13.7, "band_gap_with_spin_orbit_eV": 6.62, "least_direct_gap_with_spin_orbit_eV": 6.62}, "ground_state": {"method": "r²SCAN", "program": "dft", "energy_above_hull_meV_per_atom": 0, "band_gap_eV": 4.63, "magnetic_order": "none"}, "notes_on_the_results": {"notes": ["Other k-points, in another valley or along a flat band, lie so near an edge in energy that whether the gap is direct is too close to tell. Taken at face value, the valence band is 0.01 eV lower at the zone-boundary point k = (0, 0, 1) than at Γ.", "In r²SCAN the valence-band top is at a point near k = (0.36, 0.3, 0), where G₀W₀'s band is too near its own top to tell which is higher.", "On 24 k-points, with the screening and the empty bands cut off at 100 eV, G₀W₀'s gap is an unconverged 6.21 eV. Extrapolating the mesh, from 9 and 24 points, changes that by −0.01 eV. Extrapolating the basis, by runs with harder PAW files and cutoffs of up to 260 eV on a coarser mesh, and by a remainder that is fitted to higher cutoffs in small cells, changes it by +0.43 eV. The numerical error is about ±0.08 eV, mostly from the basis.", "Spin–orbit coupling changes r²SCAN's gap by under 0.02 eV."]}, "run_times": {"this_property": ["G₀W₀@r²SCAN quasiparticle energies with their ground state, 3 runs (20 atoms): from 11 s (4 k-points, 739 bands, 100 eV screening cutoff) to 2.3 min (4 k-points, 798 bands, 105 eV screening cutoff) on 4 vCPUs (Intel Xeon), summing to 3.2 min.", "G₀W₀@r²SCAN quasiparticle energies with their ground state, 3 runs (20 atoms): from 18 s (24 k-points, 739 bands, 100 eV screening cutoff) to 1.9 min (4 k-points, 2,901 bands, 260 eV screening cutoff) on 16 vCPUs, summing to 3.6 min.", "r²SCAN single point with band energies, 2 runs (20 atoms, 45 k-points): 13 s (bands at 7 k-points) and 16 s (bands at 2 k-points) on 4 vCPUs (Intel Xeon).", "r²SCAN+SOC single point with band energies (20 atoms, 45 k-points, with a search for the band edges over many further k-points): 12 s on 16 vCPUs (AMD EPYC).", "Together these used 75 vCPU-minutes."]}}